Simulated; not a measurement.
{"formula": "Ti3FePd12", "space_group": "P-6m2", "property": "magnetic ground state among collinear orders", "method": {"name": "r²SCAN", "program": "dft", "known_error": "On metals of V to Ni other than oxides and halides in our tests, it told rightly whether a magnet has a net moment or is an antiferromagnet in 82 of 96, made strong magnets' net moments 14% too large on average, and gave moments to 13 of 22 that have no magnetic order. Its competing phases and elements may have used any of our builds. Put on one zero, their energies agreed within 0.13 meV per atom in nine of ten, but about one magnetic run in fifty ended in another state."}, "notes": ["The moments are spins alone, and a site's is that within a sphere whose radius is about 0.4 of its atom's shortest bond.", "A label such as Pd2 counts that element's sites, in the structure's order.", "r²SCAN puts the magnetic metals Cr, Fe and Co too low in energy beside many of their compounds, so one that has been made can seem unstable, most of all where that element is among its competing phases.", "Plain r²SCAN's moments in the antiferromagnetic metals that we tested were about right where the measured ones are large, but 1 to 2 μB too high where those are about 2 μB or less. Plain r²SCAN also gives moments, small or large, to many metals that have no magnetic order."], "caution": "Some of these results are doubtful; see the notes after them.", "structure": {"cell": {"a": 5.507, "c": 8.944}, "sites": [["Ti", "1a", 0, 0, 0], ["Ti", "2h", "1/3", "2/3", 0.2507], ["Fe", "1f", "2/3", "1/3", 0.5], ["Pd", "3j", 0.4996, 0.5004, 0], ["Pd", "3k", 0.1671, 0.8329, 0.5], ["Pd", "6n", 0.8337, 0.1663, 0.2496]], "relaxed_in": "r²SCAN", "starting_structure": "a calculated one, made by putting other elements into a structure from the Materials Project or the Crystallography Open Database and relaxing it with the learned potential PET-OMat"}, "values": {"magnetic_order": "antiferromagnetic", "kind_of_order_is_decided_in_this_method": true, "net_moment_μB_per_formula_unit": 0.0, "site_moments_μB": {"Fe": [3.65, -3.65], "Pd2": [0.09, -0.09, 0.0], "Pd3": [0.04, -0.04]}, "list_of_orders": [{"order": "the ground state's order (spins opposed in 2/3 of the Fe–Fe pairs at 5.51 Å and none at 8.94 Å)", "energy_meV_per_magnetic_atom": -41}, {"order": "spins opposed in 2/3 of the Fe–Fe pairs at 5.51 Å and all at 8.94 Å", "energy_meV_per_magnetic_atom": -40}, {"order": "spins opposed in none of the Fe–Fe pairs at 5.51 Å and all at 8.94 Å", "energy_meV_per_magnetic_atom": -2.1}, {"order": "parallel spins", "energy_meV_per_magnetic_atom": 0}]}, "ground_state": {"method": "r²SCAN", "program": "dft", "energy_above_hull_meV_per_atom": 2}, "notes_on_the_results": {"notes": ["By their coarse meshes of k-points, the list's energies can be several meV off.", "Spins are opposed in 2/3 of the Fe–Fe pairs at 5.51 Å. The spins form alternating (100) layers, 4.8 Å apart.", "This is the lowest state found from five collinear starts. The list's distances and energies, per Fe, are from rougher runs with fewer k-points, on the structure relaxed from parallel spins. With the full k-points, and relaxed only where that promised a gain, this state lies 43 meV per Fe below parallel spins. Relaxing this order promised next to no gain, so its structure is the one to which the parallel start relaxed. The list leaves out the state without moments, which lies at +2587.", "By our own fit to the orders' energies, the Fe–Fe pairs at 5.51 Å favour opposed spins, yet this order has 1/3 of them parallel. So a non-collinear order, which this search leaves out, is likely to be lower."]}}